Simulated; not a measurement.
{"formula": "HfTi4Mn5", "space_group": "P4/mmm", "property": "electric field gradients and quadrupole couplings", "method": {"name": "r²SCAN", "program": "dft", "known_error": "In our tests on 74 crystals, none a known magnet or with a U, 83 quadrupole couplings lay typically 10% from the measured ones, but small ones can be far off, and in four salts with nearly degenerate d orbitals Fe's Mössbauer splittings were mostly 1.6 to 3 times too large."}, "notes": ["The gradients are for atoms at rest. Vzz is the tensor's principal value of largest size. A coupling is the size of eQVzz/h, for the isotope's tabulated quadrupole moment Q (Stone, IAEA, INDC(NDS)-0833, 2021). A site's number counts its element's sites in the structure's order.", "Spin–orbit coupling is left out, which can move the gradients at and beside Hf. In our tests it moved some heavy elements' by next to nothing, and Bi's in Bi₂Se₃ by over half.", "The gradients are those of the magnetic state, whose order, uneven filling of the orbitals or slight distortion can give a site a gradient or an asymmetry that the structure's symmetry forbids. Where it makes a site's atoms differ, the largest is given. An NQR line leaves out the hyperfine field of that order, which would split it.", "The remaining notes are on the crystal's structure and ground state.", "r²SCAN can give a metal moments that are too large, or that the real one lacks, and can choose the wrong order.", "r²SCAN's large moments on Mn made several metals' volumes over 5% too large in our tests."], "caution": "Some of these results are doubtful; see the notes after them.", "values": {"sites": {"Hf": {"Vzz_1e21_V_per_m2": -10.3, "asymmetry": 0.0, "isotope": "177Hf", "quadrupole_coupling_size_MHz": 836, "highest_NQR_line_MHz": 179}, "Ti1": {"Vzz_1e21_V_per_m2": 1.02, "asymmetry": 0.0, "isotope": "49Ti", "quadrupole_coupling_size_MHz": 6.1, "highest_NQR_line_MHz": 1.31}, "Ti2": {"Vzz_1e21_V_per_m2": 0.14, "asymmetry": 0.0, "isotope": "49Ti", "quadrupole_coupling_size_MHz": 0.826, "highest_NQR_line_MHz": 0.177}, "Mn1": {"Vzz_1e21_V_per_m2": -1.38, "asymmetry": 0.0, "Vzz_axis": "along c", "isotope": "55Mn", "quadrupole_coupling_size_MHz": 11.0, "highest_NQR_line_MHz": 3.3}, "Mn2": {"Vzz_1e21_V_per_m2": -1.1, "asymmetry": 0.0, "Vzz_axis": "along c", "isotope": "55Mn", "quadrupole_coupling_size_MHz": 8.75, "highest_NQR_line_MHz": 2.63}, "Mn3": {"Vzz_1e21_V_per_m2": 0.76, "asymmetry": 0.0, "Vzz_axis": "along c", "isotope": "55Mn", "quadrupole_coupling_size_MHz": 6.03, "highest_NQR_line_MHz": 1.81}}}, "structure": {"cell": {"a": 3.053, "c": 16.1}, "sites": [["Hf", "1a", 0, 0, 0], ["Ti", "2g", 0, 0, 0.2192], ["Ti", "2g", 0, 0, 0.4018], ["Mn", "1d", 0.5, 0.5, 0.5], ["Mn", "2h", 0.5, 0.5, 0.1194], ["Mn", "2h", 0.5, 0.5, 0.3107]], "relaxed_in": "r²SCAN", "starting_structure": "a calculated one from the Alexandria database"}, "ground_state": {"method": "r²SCAN", "program": "dft", "energy_above_hull_meV_per_atom": 34, "magnetic_order": "ferrimagnetic"}, "notes_on_the_results": {"notes": ["By Löwdin's projections, Mn1's d orbitals hold 5.84 electrons, and dxy + dx²−y² − (dxz + dyz)/2 − dz² is −0.03, with z along the axis of Vzz; Mn2's d orbitals hold 5.70 electrons, and dxy + dx²−y² − (dxz + dyz)/2 − dz² is −0.02, with z along the axis of Vzz; Mn3's d orbitals hold 5.95 electrons, and dxy + dx²−y² − (dxz + dyz)/2 − dz² is +0.02, with z along the axis of Vzz. These counts move charge from anions to cations, so they compare only between sites with like neighbours, and to about 0.03 electron. A positive imbalance makes Vzz more positive, but uneven p orbitals, which aren't counted, often outweigh it.", "At Hf, Ti1 and Ti2, a coarser mesh of k-points may change the gradient by up to a quarter, or by 0.04 × 10²¹ V/m² where it is small."]}, "run_times": {"this_property": ["r²SCAN single point with electric field gradients, 2 runs (10 atoms, spin-polarised): 67 s (1,350 k-points) and 1.7 min (2,646 k-points) on 16 vCPUs (AMD EPYC).", "r²SCAN single point (10 atoms, 576 k-points, spin-polarised): 93 s on 4 vCPUs (AMD EPYC).", "Together these used 51 vCPU-minutes."]}}